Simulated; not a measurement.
{"title": "Selective deposition: RuO₄ [ruthenium tetroxide] on a layer of the inhibitor nPrCOOH [butanoic acid] on bare Ru(0001)", "layer": {"each_molecule_binds_by": "nPrCOOH → C₄H₇O₂* + ½ H₂", "molecules_in_the_full_cell": 10, "molecules_per_nm2": 6.3, "note": "The layer is taken as given here, whether or not it would form and last at a process's temperature."}, "notation": "A star marks what is bound to the surface, and an inhibitor's group is written as its formula in square brackets.", "series": [{"series": "Selective deposition: RuO₄ [ruthenium tetroxide] on a layer of nPrCOOH [butanoic acid] on each surface", "what_changes": "the surface"}, {"series": "Selective deposition: each precursor on a layer of nPrCOOH [butanoic acid] on bare Ru(0001)", "what_changes": "the precursor"}, {"series": "Selective deposition: RuO₄ [ruthenium tetroxide] on a layer of each inhibitor on bare Ru(0001)", "what_changes": "the inhibitor"}], "method": {"slab": "The slab was cut from the bulk crystal, with 4 atomic layers. The lowest 2 are held at the bulk's places. Its pattern was then repeated in a wider cell. Learned potentials proposed the layer's packing. For this record DFT relaxed all but the 50 held atoms of the slab's 230 (Ru₁₀₀C₄₀H₇₀O₂₀), in a periodic cell of 13.49 by 13.49 Å at 120° (1.57 nm²) that is 30 Å high. Those atoms and that height are the full layer's.", "dft": "Plane-wave PAW DFT, with a cutoff of 540 eV (around which the plane waves fade out), a 2×2 mesh of k-points shifted from Γ by 0.5 and 0.5 of a step, Gaussian smearing of 0.2 eV and a dipole correction. Each gas is one molecule in a box, at the same cutoff. Structures were converged on r²SCAN+rVV10's own forces, to 0.05 eV/Å, or at worst 0.1, unless a doubt says otherwise, by our optimiser, in which a learned potential only chooses the next point. Each energy is then a single point with a search for lower electronic states, magnetic ones included. The values in optB88-vdW and rev-vdW-DF2 are such single points on r²SCAN+rVV10's structures, and not those methods' own minima or saddles.", "search": "The structures were proposed by the potential PET-MAD (PET-MAD-S 1.6, learned from r²SCAN without spin), with D3(BJ) added. For binding, the whole precursor was dropped on the layer from up to 24 starts, and the lowest were briefly annealed with the layer. A reaction's own start counts as bound too, unless the potential's way in to it has a hump that would hinder it. A lower start behind such a hump is noted, or listed as a reaction if it binds by over 1.8 eV. Each search's energies count from the lowest, in DFT, of a few forms of the layer alone, among them any lower one that it had itself made. These reactions were searched, unless a note says otherwise: the sort that is fastest on the clean face and up to two others, at the roomiest places that the layer leaves, and the likeliest of a few sorts of attack on the inhibitor. For each, the precursor was lowered into the layer from up to 24 starts, held with its bonds half made, and annealed. The lowest structures were climbed to saddles, or scanned along those bonds. Where the top was low, the precursor was also drawn back out by stages, to look for a higher point on its way in. DFT then converged the best path's top and its products, but didn't follow the path between them. A saddle has a negative curvature in DFT along the reacting bonds, and may have soft unstable motions besides. Where none was reached, the top is a structure that springs held, without the springs' energy, which can lie above or below the true saddle. Where the way in has a top too, the values are for the one whose free energy at 500 K is estimated to be higher, and each rate takes whichever is higher by its own method and temperature. A second learned potential also annealed some of the best structures, and its structure is used where DFT found that clearly lower. A lower pose or path, or another reaction altogether, may exist.", "warnings": "The optimiser's points go through the program's interface for dynamics, which can warn of a trajectory's energy whenever the search jumps to an unrelated structure. A real change of electronic state at a given structure shows against its single point, and is then listed as a doubt.", "states": "All of these are r²SCAN+rVV10's, unless a key names another method. An atom's number is its place in the cell, and a bonded neighbour is any atom within about 1.3 times the sum of the covalent radii, which at a saddle can be a mere contact. Energies count from the surface before the step, with any arriving gas far away. Atoms' moments are Hirshfeld's. The dipole is the whole cell's, and is positive where its positive end is on top. The room above a site is the mean distance to the inhibitors' nearest heavy atom from points 1.5, 3 and 4.5 Å above it, each counted up to 6 Å. Positions are those of the precursor and the atoms that hold it, with the vacuum along +z.", "rates": "Rates are by transition-state theory, from each named method's energies on r²SCAN+rVV10's structures, with a value for each temperature. The spread is the range of the methods' logarithms. rev-vdW-DF2 and optB88-vdW are close kin, so their agreement shows little. Gases are ideal, with their translation, rigid rotation, symmetry number and spin. Vibrations from the clean face are r²SCAN+rVV10's harmonic ones for the same sort of state without the inhibitor, so they leave out any entropy that crowding takes. Estimated vibrations come from a rule of ours, which turns a gas's rigid motions into soft vibrations and is fitted to calculated ones, so their prefactors are only typical ones. On 919 calculated states, most of them outside that fit, it misses the free energy's thermal part by 12% on average (about 13-fold in a rate at 280 °C), and by far more with bulky ligands, so it's shifted to match a like calculated state where there is one. Every site is taken to cover 0.2 nm², to match the calculated one, to ignore its neighbours and to trap each molecule that strikes it while it's empty. Desorption follows from that by detailed balance. “At once” marks a constant over kT/h, about 10¹³ s⁻¹, where this theory fails and no spread is given. A reaction's rate is how fast an unreacted site is converted for good, if that were its only reaction. A product can fall back until its by-product leaves, or until a further step uses it up, which is assumed to take a second. Only the time that a site spends unreacted is counted, unless a reaction's note says otherwise, so a rate can exceed that step's. The rate includes the wait for a molecule, so it can't exceed the collisions, and methods that all reach that limit may still differ on the barrier. Tunnelling, other conformers and a weakly bound molecule's free gliding are left out, so the spread isn't the whole error. These are single steps on an ideal face, and not rates of growth. An unbonded top on the way in has a loose molecule's estimate, plus 0.14 eV at 500 K, which is the mean excess of six such tops' own vibrations on oxides."}, "known_errors": ["This method's transition states missed our check against measurements: r²SCAN+rVV10 put 18 of 19, mostly of small molecules on silicon and metals, lower against the gas than experiments do, and was off by 0.38 eV on average (76% of their mean size, or 3.7 decades in a rate at 250 °C), and rev-vdW-DF2 by 0.30 eV (59%). A second check judged r²SCAN+rVV10's mean errors by pass marks that we fixed beforehand. Its measurements are mostly of small molecules, and its desorptions mostly of weakly bound ones, near 200 K. The 55 free-energy barriers to desorption from metals were 22% off, mostly too high, which passes, but is no better than guessing one value for all (rev-vdW-DF2 was 30% off, mostly too low, and misses). Without Au and Ag r²SCAN+rVV10's error is 32%, which would miss. The 31 on bare oxides and graphite were 18% off, which passes (rev-vdW-DF2 was 29% off, and misses). The 20 prefactors of desorption were 1.5 decades off, mostly too high, which only just passes, but is no better than guessing one value for all. The 16 free-energy barriers to a first reaction on metals were 26% off, mostly too low, which misses (rev-vdW-DF2 was 26% off, mostly too low, and misses). The 14 free-energy barriers to a layer's decomposition on metals were 51% off, mostly too high, which misses, and is no better than guessing one value for all (rev-vdW-DF2 was 50% off, and misses). The worst was four times too high, in a perfect layer that left its fragments no free site, and 3 more layers gave no value. The 10 chances that a precursor reacts at a collision were 4.2 decades off, too high in 8, which misses, and is no better than guessing one value for all (rev-vdW-DF2 was 4.0 decades off, too high in 8, and misses). About half of those references are our estimates from the dose that saturates a face, whereas the calculation is for its best site. The 12 chances that H₂ or CH₄ reacts at a collision with a metal were 1.6 decades off, too high in 12, which passes (rev-vdW-DF2 was 1.0 decades off, too high in 10, and passes). The 43 full layers' densities were 27% off, which misses. On metals the outcome was right for 42 of 43 molecules that react on heating, and 18 of 27 that leave whole, which misses. Another 5 of its slowest cases hadn't ended. No rate was checked for a precursor of Mo, Ru or Hf, on a native oxide, or for any precursor on a layer.", "The layer is one packing in a small periodic cell, on an ideal slab, and a missing molecule repeats in every cell. A real layer has a range of gaps, and boundaries and dirt, and can spread aside to make room. A co-reactant can also change it, as by hydrolysing a silane's remaining ligands. So these numbers don't say whether a real film grows. No barrier in a layer has been checked against a measurement.", "Forty cases on layers were searched again, from another seed and with twice the effort. In r²SCAN+rVV10, 76 bound states moved by 0.06 eV on average (5% of the binding), and three were lower by 0.2 to 0.9 eV. 126 reactions' tops moved by 0.15 eV (13% of their mean distance from the gas's level): 12 were lower by 0.2 to 1.3 eV, and 14 higher by 0.2 to 1.0. So the fastest rate at 250 °C moved over a hundredfold on 17 of 75 faces. Both searches share their potentials and their rules for sites, and can miss the same path.", "Outside the rates, energies are electronic ones, extrapolated to no smearing, with no zero-point, thermal or entropy terms and no spin–orbit coupling. They hold for this slab and coverage, and the slab's size wasn't varied for this case.", "These are calculated steps on ideal slabs, and no forecast of whether or where a film grows, even where the methods agree. A rule that we built on such steps called 22 of 50 published cases of selective deposition rightly (44%), where always saying “no selectivity” gets 25."], "on_the_full_layer": {"the_layer_alone": {"room_above_the_roomiest_site_Å": 1.6, "work_function_eV": 3.31, "dipole_e_Å": 1.53}, "binding": {"doubts": ["Some of these results are doubtful; see the notes after them."], "value": {"quantity": "adsorption energy of the whole precursor, which is negative where it binds", "eV": {"r²SCAN+rVV10": -0.84, "optB88-vdW": -0.86, "rev-vdW-DF2": -0.72}, "agreement": "The slab's 3 methods with dispersion agree on the sign, and span 0.14 eV, or 17% of r²SCAN+rVV10's value."}, "held_by": "the charge that it has traded with the surface, with no bond or hydrogen bond, going by distances", "shortest_distances_Å": {"its O to an inhibitor's H": 2.33}, "height_of_its_Ru_above_the_undisturbed_layer's_highest_heavy_atom_Å": 2.3, "bader_charge_of_the_bound_molecule_e": -0.5, "notes_on_the_results": {"doubts": ["The whole precursor binds more strongly once it has entered between the inhibitors, which is listed as a reaction.", "The bound precursor is partly or wholly an ion, with no bond to the face or the layer. Such ions repel, so this binding holds only for about one to a cell, and doesn't show that they would fill the sites. No hybrid checked that transfer of charge, which semilocal functionals tend to overstate."]}}, "reactions": [{"sort": "scission of its Ru–O bond", "equation": "RuO₄ → RuO₃* + O*"}, {"sort": "an attack at a C–H bond of the inhibitor's, whose carbon is bonded to C", "equation": "[C₄H₆O₂]H* + RuO₄ → [C₄H₆O₂]ORuO₂(OH)*", "outcome": "DFT converged a saddle. On the way in between the inhibitors, the potential found no hump that lay above both its own top of the reaction and a level 1.1 eV under the gas.", "doubts": ["Some of these results are doubtful; see the notes after them."], "values": [{"quantity": "energy of the saddle, from the layer and the gas apart", "eV": {"r²SCAN+rVV10": 0.56, "optB88-vdW": 0.54, "rev-vdW-DF2": 0.64}, "agreement": "The slab's 3 methods with dispersion agree on the sign, and span 0.10 eV, or 18% of r²SCAN+rVV10's value."}, {"quantity": "barrier, from the bound precursor to the saddle", "eV": {"r²SCAN+rVV10": 1.4, "optB88-vdW": 1.4, "rev-vdW-DF2": 1.35}, "agreement": "The slab's 3 methods with dispersion span 0.05 eV, or 4% of r²SCAN+rVV10's value."}, {"quantity": "reaction energy with all the products on the surface, from the layer and the gas apart", "eV": {"r²SCAN+rVV10": -1.62, "optB88-vdW": -1.42, "rev-vdW-DF2": -1.3}, "agreement": "The slab's 3 methods with dispersion agree on the sign, and span 0.32 eV, or 20% of r²SCAN+rVV10's value."}], "states": [{"state": "the reaction's top", "energy_eV": 0.56, "lengths_Å": {"H108–O232": 1.07, "C101–O233": 2.2, "C101–H108": 1.6}, "height_of_its_Ru_above_the_undisturbed_layer's_highest_heavy_atom_Å": 2.3, "bonded_neighbours_Å": {"C101": "H109 1.08, H107 1.08, C102 1.51", "H108": "O232 1.07", "O232": "H108 1.07, Ru231 1.82", "O233": "Ru231 1.75"}, "bader_charges_e": {"C101": -0.07, "H108": 0.47, "O232": -0.93, "O233": -0.69}, "moments_muB": {"cell": 0.4, "C101": -0.07, "H108": -0.01, "O232": 0.0, "O233": 0.04}, "work_function_eV": 4.91, "dipole_e_Å": 0.14}, {"state": "the products on the surface", "energy_eV": -1.62, "lengths_Å": {"H108–O232": 0.97, "C101–O233": 1.42, "C101–H108": 3.57}, "height_of_its_Ru_above_the_undisturbed_layer's_highest_heavy_atom_Å": 2.3, "bonded_neighbours_Å": {"C101": "H109 1.10, H107 1.10, O233 1.42, C102 1.53", "H108": "O232 0.97", "O232": "H108 0.97, Ru231 1.88", "O233": "C101 1.42, Ru231 1.89"}, "bader_charges_e": {"C101": 0.53, "H108": 0.55, "O232": -0.97, "O233": -1.0}, "moments_muB": {"cell": -0.3, "C101": 0.0, "H108": 0.0, "O232": 0.0, "O233": 0.0}, "work_function_eV": 4.78, "dipole_e_Å": 0.25}], "positions_Å": {"the reaction's top": "C101 -2.39 7.51 18.21; C102 -2.71 7.16 16.77; H107 -2.76 8.47 18.54; H108 -3.50 6.44 18.65; H109 -1.36 7.34 18.48; Ru231 -3.71 5.77 20.79; O232 -4.19 5.72 19.03; O233 -2.51 6.95 20.33; O234 -4.95 6.43 21.74; O235 -3.02 4.29 21.27"}, "notes_on_the_results": {"doubts": ["Its saddle wasn't followed down to the reactants and the products."]}}, {"sort": "the whole precursor's entry between the inhibitors, to bind there", "equation": "RuO₄ → RuO₄*, between the inhibitors"}], "rates": {"celsius": [150, 250, 350], "gas_pressure_Pa": 10, "log10_collisions_with_a_site_per_second": [4.3, 4.3, 4.2], "the_whole_molecule": {"vibrations": "estimated", "entropy_of_adsorption_J_per_mol_K_at_250_C_and_1_bar": -141, "desorption": {"log10_prefactor_per_second_at_250_C": 15.4, "arrhenius_activation_energy_eV_at_250_C": {"r²SCAN+rVV10": 0.73, "rev-vdW-DF2": 0.6, "optB88-vdW": 0.75}, "log10_rate_constant_per_second": {"r²SCAN+rVV10": [6.7, 8.4, 9.5], "rev-vdW-DF2": [8.2, 9.6, 10.5], "optB88-vdW": [6.5, 8.2, 9.3], "spread": [1.7, 1.4, 1.2]}}, "log10_share_of_sites_taken_if_it_did_not_react": {"r²SCAN+rVV10": [-2.4, -4.1, -5.3], "rev-vdW-DF2": [-3.9, -5.3, -6.3], "optB88-vdW": [-2.2, -3.9, -5.1], "spread": [1.7, 1.4, 1.2]}}, "reactions": [{"equation": "RuO₄ → RuO₃* + O*"}, {"equation": "[C₄H₆O₂]H* + RuO₄ → [C₄H₆O₂]ORuO₂(OH)*, where the inhibitor's group is in square brackets", "vibrations": "estimated", "over_its_transition_state_from_the_bound_molecule": {"log10_prefactor_per_second_at_250_C": 10.9, "arrhenius_activation_energy_eV_at_250_C": {"r²SCAN+rVV10": 1.35, "rev-vdW-DF2": 1.3, "optB88-vdW": 1.35}, "log10_rate_constant_per_second": {"r²SCAN+rVV10": [-5.2, -2.2, -0.1], "rev-vdW-DF2": [-4.6, -1.7, 0.3], "optB88-vdW": [-5.2, -2.1, 0.0], "spread": [0.6, 0.5, 0.4]}}, "log10_reverse_rate_constant_per_second": {"r²SCAN+rVV10": [-13.5, -8.5, -5.1], "rev-vdW-DF2": [-10.6, -6.1, -3.1], "optB88-vdW": [-10.8, -6.3, -3.3], "spread": [2.9, 2.4, 2.0]}, "log10_chance_that_a_colliding_molecule_reacts_before_it_leaves": {"r²SCAN+rVV10": [-11.9, -10.6, -9.6], "rev-vdW-DF2": [-12.8, -11.3, -10.2], "optB88-vdW": [-11.6, -10.3, -9.4], "spread": [1.2, 1.0, 0.8]}, "log10_rate_per_site_per_second_if_it_were_the_only_reaction": {"r²SCAN+rVV10": [-7.6, -6.3, -5.4], "rev-vdW-DF2": [-8.5, -7.0, -6.0], "optB88-vdW": [-7.3, -6.1, -5.2], "spread": [1.2, 0.9, 0.8]}}, {"equation": "RuO₄ → RuO₄*, between the inhibitors"}]}}, "on_the_layer_with_one_molecule_missing": {"the_layer_alone": {"room_above_the_roomiest_site_Å": 2.5, "work_function_eV": 3.38, "dipole_e_Å": 1.48}, "binding": {"doubts": ["Some of these results are doubtful; see the notes after them."], "value": {"quantity": "adsorption energy of the whole precursor, which is negative where it binds", "eV": {"r²SCAN+rVV10": -1.02, "optB88-vdW": -0.98, "rev-vdW-DF2": -0.8}, "agreement": "The slab's 3 methods with dispersion agree on the sign, and span 0.22 eV, or 22% of r²SCAN+rVV10's value."}, "held_by": "the charge that it has traded with the surface, with no bond or hydrogen bond, going by distances", "shortest_distances_Å": {"its O to an inhibitor's H": 2.35}, "height_of_its_Ru_above_the_undisturbed_layer's_highest_heavy_atom_Å": 1.0, "bader_charge_of_the_bound_molecule_e": -0.58, "notes_on_the_results": {"doubts": ["The whole precursor binds more strongly once it has entered between the inhibitors, which is listed as a reaction.", "The bound precursor is partly or wholly an ion, with no bond to the face or the layer. Such ions repel, so this binding holds only for about one to a cell, and doesn't show that they would fill the sites. No hybrid checked that transfer of charge, which semilocal functionals tend to overstate."]}}, "reactions": [{"sort": "scission of its Ru–O bond", "equation": "RuO₄ → RuO₃* + O*"}, {"sort": "an attack at a C–H bond of the inhibitor's, whose carbon is bonded to C", "equation": "[C₄H₆O₂]H* + RuO₄ → [C₄H₆O₂]ORuO₂(OH)*"}, {"sort": "the whole precursor's entry between the inhibitors, to bind there", "equation": "RuO₄ → RuO₄*, between the inhibitors"}], "rates": {"celsius": [150, 250, 350], "gas_pressure_Pa": 10, "log10_collisions_with_a_site_per_second": [4.3, 4.3, 4.2], "the_whole_molecule": {"vibrations": "estimated", "entropy_of_adsorption_J_per_mol_K_at_250_C_and_1_bar": -141, "desorption": {"log10_prefactor_per_second_at_250_C": 15.4, "arrhenius_activation_energy_eV_at_250_C": {"r²SCAN+rVV10": 0.9, "rev-vdW-DF2": 0.69, "optB88-vdW": 0.86}, "log10_rate_constant_per_second": {"r²SCAN+rVV10": [4.6, 6.7, 8.1], "rev-vdW-DF2": [7.2, 8.8, 9.8], "optB88-vdW": [5.1, 7.1, 8.4], "spread": [2.6, 2.1, 1.7]}}, "log10_share_of_sites_taken_if_it_did_not_react": {"r²SCAN+rVV10": [-0.5, -2.4, -3.9], "rev-vdW-DF2": [-2.9, -4.5, -5.6], "optB88-vdW": [-0.9, -2.8, -4.2], "spread": [2.4, 2.1, 1.7]}}, "reactions": [{"equation": "RuO₄ → RuO₃* + O*"}, {"equation": "[C₄H₆O₂]H* + RuO₄ → [C₄H₆O₂]ORuO₂(OH)*, where the inhibitor's group is in square brackets", "vibrations": "estimated", "over_its_transition_state_from_the_bound_molecule": {"log10_prefactor_per_second_at_250_C": 10.9, "log10_rate_constant_per_second": {"r²SCAN+rVV10": [-7.4, -3.9, -1.5], "rev-vdW-DF2": [-6.1, -2.9, -0.7], "optB88-vdW": [-7.0, -3.6, -1.3], "spread": [1.3, 1.0, 0.8]}}, "log10_rate_per_site_per_second_if_it_were_the_only_reaction": {"r²SCAN+rVV10": [-7.9, -6.4, -5.4], "rev-vdW-DF2": [-9.0, -7.4, -6.5], "optB88-vdW": [-7.9, -6.4, -5.6], "spread": [1.1, 1.0, 1.1]}}, {"equation": "RuO₄ → RuO₄*, between the inhibitors"}]}}, "run_times": ["annealing of the layer with the learned potential PET-MAD and D3(BJ), 2 runs (217 to 230 atoms): 654 to 1,577 s each on 16 vCPUs (AMD EPYC).", "search for the precursor's poses on the layer with the learned potential PET-MAD and D3(BJ), 2 runs (222 to 235 atoms): 1,411 to 1,433 s each on 16 vCPUs (AMD EPYC).", "search for the precursor's reaction in the layer with the learned potential PET-MAD and D3(BJ), 4 runs (222 to 235 atoms): 2,794 to 6,081 s each on 16 vCPUs (AMD EPYC).", "r²SCAN+rVV10 relaxation of a molecule in the DFT code, with the learned potential PET-MAD choosing the steps (5 atoms): 27 s on 8 vCPUs (AMD EPYC).", "r²SCAN+rVV10 single point of a molecule in the DFT code, with a search for lower electronic states (5 atoms): 35 s on 8 vCPUs (AMD EPYC).", "r²SCAN+rVV10 relaxation, with the learned potential PET-MAD choosing the steps, 14 runs (217 to 235 atoms): 116 to 2,864 s each on 16 vCPUs (AMD EPYC, Intel Xeon).", "anneals by molecular dynamics, and relaxations with a learned potential, and not DFT, 7 runs (222 to 235 atoms): 144 to 217 s each on one shared H100.", "r²SCAN+rVV10 single point, with a search for lower electronic states, 16 runs (217 to 235 atoms): 1,857 to 9,733 s each on 16 vCPUs (AMD EPYC, Intel Xeon).", "r²SCAN+rVV10 held relaxation, with the learned potential PET-MAD choosing the steps, 2 runs (222 to 235 atoms): 499 to 1,103 s each on 16 vCPUs (Intel Xeon).", "r²SCAN+rVV10 held relaxation, with the learned potential PET-MAD choosing the steps, 2 runs (222 to 235 atoms): 1,131 to 2,696 s each on 32 vCPUs (Intel Xeon).", "r²SCAN+rVV10 single point, with a search for lower electronic states, 3 runs (222 to 235 atoms): 1,180 to 2,845 s each on 32 vCPUs (AMD EPYC, Intel Xeon).", "r²SCAN+rVV10 search for a saddle in the DFT code, with the learned potential PET-MAD choosing the steps, 7 runs (222 to 235 atoms): 832 to 16,867 s each on 16 vCPUs (AMD EPYC, Intel Xeon).", "rev-vdW-DF2 single point, with a search for lower electronic states, 6 runs (217 to 235 atoms): 1,447 to 2,843 s each on 16 vCPUs (AMD EPYC, Intel Xeon).", "optB88-vdW single point, with a search for lower electronic states, 6 runs (217 to 235 atoms): 1,557 to 4,900 s each on 16 vCPUs (AMD EPYC, Intel Xeon).", "rev-vdW-DF2 single point of a molecule in the DFT code, with a search for lower electronic states (5 atoms): 14 s on 8 vCPUs (AMD EPYC).", "optB88-vdW single point of a molecule in the DFT code, with a search for lower electronic states (5 atoms): 13 s on 8 vCPUs (AMD EPYC).", "rev-vdW-DF2 single point, with a search for lower electronic states, 10 runs (222 to 235 atoms): 492 to 2,757 s each on 32 vCPUs (AMD EPYC, Intel Xeon).", "optB88-vdW single point, with a search for lower electronic states, 10 runs (222 to 235 atoms): 573 to 1,481 s each on 32 vCPUs (AMD EPYC, Intel Xeon).", "r²SCAN+rVV10 relaxation, with the learned potential PET-MAD choosing the steps (222 atoms): 877 s on 32 vCPUs (AMD EPYC)."]}